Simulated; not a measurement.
{"formula": "Ni12AlAs3", "space_group": "P4/mmm", "property": "relaxed structure and formation energy", "method": {"name": "r²SCAN", "program": "dft", "known_error": "On alloys and other crystals with few anions or none in our tests, it missed measured formation enthalpies by 0.05 eV per atom and volumes by 1.5% on average. Its competing phases and elements may have used any of our builds. Put on one zero, their energies agreed within 0.13 meV per atom in nine of ten, but about one magnetic run in fifty ended in another state."}, "notes": ["A learned potential took the relaxation's first steps, and DFT finished it. No distortion of lower symmetry was looked for, except any that an order of spins or orbitals brings, so the crystal may be unstable against one.", "The hull is built from a list of measured and predicted phases of these elements, in the same method. Most of those were relaxed by a learned potential and then loosely by DFT, which in a few left the potential's cell as it was.", "In our tests the cohesive energies of 22 transition metals missed by 0.4 eV per atom on average, and a compound carries its elements' errors in proportion.", "The states at the Fermi level are averaged over about 0.1 eV.", "A label such as Ni1 counts that element's sites, in the structure's order.", "The formation energy is relative to ferromagnetic fcc Ni, fcc Al and black As (not its usual form).", "Our list of phases has no other structure of this formula, so none was compared."], "structure": {"cell": {"a": 3.541, "c": 14.188}, "sites": [["Ni", "1a", 0, 0, 0], ["Ni", "1b", 0, 0, 0.5], ["Ni", "2g", 0, 0, 0.2519], ["Ni", "4i", 0, 0.5, 0.1253], ["Ni", "4i", 0, 0.5, 0.3751], ["Al", "1c", 0.5, 0.5, 0], ["As", "1d", 0.5, 0.5, 0.5], ["As", "2h", 0.5, 0.5, 0.2456]], "relaxed_in": "r²SCAN", "before_relaxation": {"source": "a calculated one from the Alexandria database", "space_group": "P4/mmm", "cell": {"a": 3.583, "c": 14.339}, "sites": [["Ni", "1a", 0, 0, 0], ["Ni", "1b", 0, 0, 0.5], ["Ni", "2g", 0, 0, 0.2517], ["Ni", "4i", 0, 0.5, 0.1249], ["Ni", "4i", 0, 0.5, 0.375], ["Al", "1c", 0.5, 0.5, 0], ["As", "1d", 0.5, 0.5, 0.5], ["As", "2h", 0.5, 0.5, 0.2452]]}}, "values": {"formation_energy_eV_per_atom": -0.206, "energy_above_hull_meV_per_atom": 51, "cohesive_energy_eV_per_atom": 4.46, "band_gap_eV": 0.0, "states_at_fermi_level_per_eV_per_atom": 0.61, "unenhanced_sommerfeld_coefficient_mJ_per_K2_per_mol_of_atoms": 1.44, "density_g_per_cm3": 8.93, "volume_Å3_per_atom": 11.12, "magnetic_order": "none", "dimensions_of_bonding": 3, "is_polar": false, "nearest_neighbours_Å": {"Ni–As": 2.46, "Ni–Ni": 2.49, "Ni–Al": 2.5}, "neighbours": {"Ni1": "4 Al at 2.50 Å and 8 Ni at 2.51 Å [cuboctahedron]", "Ni2, Ni3 and Ni5": "4 As at 2.50 to 2.55 Å and 8 Ni at 2.49 to 2.52 Å", "Ni4": "2 As at 2.46 Å, 8 Ni (4 at 2.50, 2 at 2.51 and 2 at 2.52 Å) and 2 Al at 2.51 Å", "Al": "12 Ni (4 at 2.50 and 8 at 2.51 Å) [cuboctahedron]", "As1 and As2": "12 Ni at 2.46 to 2.55 Å [AsNi₁₂ cuboctahedron]"}, "shortest_distances_of_other_pairs_Å": {"Al–Al": 3.54}, "lowest_mixture_of_other_formulas": [{"formula": "Ni5AlAs", "space_group": "P4/mmm", "share_of_atoms": 0.438, "formation_energy_eV_per_atom": -0.369, "structure_is_by_analogy": true}, {"formula": "Ni12As5", "space_group": "I4/m", "share_of_atoms": 0.425, "formation_energy_eV_per_atom": -0.224, "structure_is_by_analogy": true}, {"formula": "Ni", "share_of_atoms": 0.138}], "energy_above_that_mixture_meV_per_atom": 51}, "notes_on_the_results": {"notes": ["Through their 4 As, Ni2, Ni3 and Ni5 each share edges with 12 Ni, and corners with 20 Ni (Ni–As–Ni 118 to 180°). Through its 2 As, Ni4 shares edges with 3 Ni, and corners with 16 Ni (Ni–As–Ni 61 to 178°). That count leaves out Al.", "The relaxed crystal is itself among the listed phases, one from Alexandria.", "No lower state came from starting with parallel or opposed spins. The first, coarse run had moments, which died in the relaxation."]}, "run_times": {"relaxation_and_ground_state": ["The learned potential PET-OMat, first guess at the structure, which DFT may not use (16 atoms): 8 s on 4 vCPUs (AMD EPYC).", "r²SCAN single point, 10 runs (16 atoms): from 12 s (196 k-points, light settings) to 64 s (196 k-points, spin-polarised, light settings) on 4 vCPUs, summing to 5.4 min.", "r²SCAN single point, 2 runs (spin-polarised, light settings): 12 s (16 atoms, 196 k-points) and 35 s (32 atoms, 100 k-points) on 16 vCPUs (AMD EPYC).", "r²SCAN relaxation, 2 runs (16 atoms, 256 k-points, spin-polarised, 5 steps): 29 to 31 s each on 16 vCPUs (AMD EPYC).", "r²SCAN single point with band energies (16 atoms, 256 k-points, bands at 141 k-points): 85 s on 4 vCPUs (Intel Xeon Platinum 8175M).", "Together these used 56 vCPU-minutes."]}}